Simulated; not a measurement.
{"formula": "CaMgSnF6", "space_group": "P312", "property": "refractive index and optical absorption", "method": {"name": "r²SCAN by independent particles, moved to HSE06's gap, without excitons, local fields, phonons or spin–orbit coupling", "program": "dft", "known_error": "In our tests on 54 crystals with direct gaps over 1.2 eV, it missed the refractive index measured below the gap by 3% on average, while Abbe numbers were about a quarter too high, and absorption near the edge was often only half the measured."}, "notes": ["The onsets rest on HSE06's gap, which is too narrow in such halides, and leave out excitons, which lower a real edge and so take back part of that error. In our tests on five, that gap lay from 1.5 eV under the measured edge of absorption to 0.3 above it.", "The remaining notes are on the crystal's structure and ground state.", "The gap of a halide in r²SCAN is typically 25 to 35% too narrow, by our tests."], "caution": "Some of these results are doubtful; see the notes after them.", "values": {"refractive_index_at_long_wavelengths": 1.59, "electronic_permittivity": 2.52, "refractive_index_at_589_nm": 1.61, "refractive_index_at_589_nm_by_polarisation": {"across c": 1.62, "along c": 1.6}, "birefringence_at_long_wavelengths": 0.013, "birefringence_at_589_nm": 0.012, "abbe_number": 33, "onset_of_direct_absorption_at_1_per_μm_eV": 5.41, "onset_above_band_gap_eV": 0.07, "onset_of_direct_absorption_at_10_per_μm_eV": 5.79, "direct_absorption_at_589_nm_per_μm": 0, "efficiency_of_an_ideal_solar_cell_0.5_μm_thick_by_direct_absorption_percent": 0.0}, "structure": {"cell": {"a": 5.619, "c": 4.939}, "sites": [["Ca", "1a", 0, 0, 0], ["Mg", "1c", "1/3", "2/3", 0], ["Sn", "1f", "2/3", "1/3", 0.5], ["F", "6l", 0.0376, 0.3654, 0.2215]], "relaxed_in": "r²SCAN", "starting_structure": "a calculated one from the Alexandria database"}, "ground_state": {"method": "r²SCAN", "program": "dft", "energy_above_hull_meV_per_atom": 123, "magnetic_order": "none"}, "notes_on_the_results": {"notes": ["Every transition is moved up by 0.88 eV, which makes the least direct gap 5.40 eV, as in HSE06. The band gap in HSE06 is 5.35 eV, and without phonons nothing is absorbed between the two.", "The transition across r²SCAN's least direct gap, at A, is allowed: its Kane energy 2|p|²/m is 2.1 eV, as a mean over polarisations (0.00 across c and 6.4 along c).", "Some polarisation reaches 1 per μm at 5.40 eV, and at 5.76 eV all of them do, a spread of 0.36 eV. By axis, it is first reached at 5.76 eV across c and 5.40 eV along c.", "Up to 12 eV, the mean ε₂, smoothed, has peaks of 3.6 at 6.3 eV, 3.7 at 6.8 eV, 2.2 at 10.1 eV and 1.1 at 11.6 eV.", "Spin–orbit coupling, which is left out, narrows the least direct gap by 0.05 eV, and may move the onsets by as much."]}, "run_times": {"this_property": ["HSE06 single point with band energies (9 atoms, 4×4×4 k-mesh, bands at 1 k-point): 24 s on 16 vCPUs (Intel Xeon).", "r²SCAN single point with independent-particle optics, 2 runs (9 atoms, 150 k-points): 7 s (1 k-point for the optics, 24 empty bands) and 3.8 min (34 empty bands) on 4 vCPUs (AMD EPYC).", "Together these used 22 vCPU-minutes."]}}